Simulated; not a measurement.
{"formula": "LaIrO5", "space_group": "P-1", "property": "plasma frequency and Fermi velocity", "method": {"name": "r²SCAN", "program": "The DFT code and BoltzTraP2 26.3.1", "known_error": "In our tests on 28 metals, its plasma frequencies missed the measured ones by 13% in the median and were mostly too high, most of all in the magnets Fe and FeSn, at 1.7 and 2.6 times the measured."}, "notes": ["BoltzTraP2 interpolated the bands from 772 irreducible k-points. The sums over the Fermi surface are at 300 K, without spin–orbit coupling. The plasma frequency is Drude's, unscreened. All electrons are taken to have one mean free path λ, which isn't calculated. Correlations that make electrons heavier are left out.", "These are the figures of the magnetic order that is given, and can change much with that order.", "The remaining notes are on the crystal's structure and ground state.", "Without a U, r²SCAN can turn an insulating oxide or halide with moments into a metal.", "r²SCAN can give a metal moments that are too large, or that the real one lacks, and can choose the wrong order."], "caution": "Some of these results are doubtful; see the notes after them.", "structure": {"cell": {"a": 5.615, "b": 5.684, "c": 7.522, "alpha": 69.73, "beta": 70.06, "gamma": 71.66}, "sites": [["La", "2i", 0.4409, 0.5568, 0.2487], ["Ir", "1a", 0, 0, 0], ["Ir", "1b", 0, 0, 0.5], ["O", "2i", 0.0112, 0.8665, 0.2823], ["O", "2i", 0.2059, 0.2188, 0.336], ["O", "2i", 0.2488, 0.1767, 0.9385], ["O", "2i", 0.2614, 0.7058, 0.9625], ["O", "2i", 0.2987, 0.7325, 0.5323]], "relaxed_in": "r²SCAN", "starting_structure": "a calculated one from the Alexandria database"}, "values": {"plasma_frequency_eV": 0.4, "rms_fermi_velocity_1e5_m_per_s": 0.88, "resistivity_times_mean_free_path_1e-16_ohm_m2": 313, "lowest_plasma_frequency_eV": 0.31, "highest_plasma_frequency_eV": 0.47, "resistivity_times_mean_free_path_along_best_axis_1e-16_ohm_m2": 268, "resistivity_times_mean_free_path_along_worst_axis_1e-16_ohm_m2": 404}, "ground_state": {"method": "r²SCAN", "program": "dft", "energy_above_hull_meV_per_atom": 147, "magnetic_order": "antiferromagnetic", "kind_of_order_is_decided_in_this_method": false}, "notes_on_the_results": {"notes": ["The plasma frequency is 0.47 eV at 35° from b, 0.39 at 39° from the normal to the bc plane and 0.31 at 29° from c, with a root mean square of 0.40.", "The resistivity times λ is 268 × 10⁻¹⁶ Ω m² at 32° from b, 297 at 41° from the normal to the bc plane and 404 at 45° from the normal to the ac plane, with a harmonic mean of 313.", "In this method it has few carriers, whose number rests on a slight overlap of the bands, so these figures are only rough.", "The remaining notes are on the crystal's structure and ground state.", "The crystal's relaxation began in space group C2/c with 14 atoms in the primitive cell, and didn't keep that symmetry.", "The magnetic order is undecided, since the lowest states are too close to rank with confidence.", "Against the structure on which the magnetic orders were first compared, the lowest one's relaxation strains the crystal by up to 2.5% and shifts atoms by up to 0.52 Å.", "The ground state leaves out spin–orbit coupling, which is strong on Ir, and can change or remove the moments, and with them the order and any gap.", "A further run with spin–orbit coupling ended with markedly other moments than the ground state's, which may or may not be the coupling's doing."]}, "run_times": {"this_property": ["r²SCAN single point with band energies, 6 runs (28 atoms, 240 k-points, spin-polarised): from 72 s (bands at 98 k-points) to 2.2 min (bands at 386 k-points) on 16 vCPUs (AMD EPYC), summing to 11 min.", "BoltzTraP2, band interpolation and Boltzmann transport, 3 runs (28 atoms, 14 bands): from 4 s (98 irreducible k-points) to 6 s (772 irreducible k-points) on 4 vCPUs (Intel Xeon), summing to 14 s.", "Together these used 3.0 vCPU-hours."]}}